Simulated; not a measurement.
{"step": "CH2N* → HCN* + H*", "face": "ZrSi₂(021)", "about": "Part of a network of reactions for the thermal atomic layer deposition of ZrSi2 on itself. The slab was cut from the crystal at rev-vdW-DF2's lattice (a = 3.698, b = 14.789, c = 3.674 Å), and is 8.9 Å thick, with its lowest 56% of atoms held and Si outermost. In rev-vdW-DF2 it had the lowest surface energy, by only 2.8%, of 36 endings of 9 low-index faces that aren't polar, each in its smallest cell, at chemical potentials midway between those of the film's equilibria with its two neighbouring solids. In rev-vdW-DF2's tests of this slab with Cl, CO and an adatom, a finer k-mesh than the energies' moved an energy of adsorption by up to 0.02 eV (1.3%), a wider cell (where the site was the same) by 0.03 eV (2.3%), and more held layers by 0.10 eV (7.1%), where the percentages are of those energies' mean size. By rev-vdW-DF2's static energies this ending would take up more Si even at the film's Si-poor limit, so a lone fragment here binds to a face that would probably be partly covered.", "method": "Plane-wave PAW DFT in our DFT code. rev-vdW-DF2 made the structures and vibrations, from starts that learned potentials proposed, and r²SCAN+rVV10, optB88-vdW and RPBE are single points on those structures. optB88-vdW is close kin to rev-vdW-DF2, so their agreement shows little, and RPBE has no dispersion, so it binds large fragments too weakly. A star marks what is adsorbed. Each fragment is alone in its cell on a clean face, where a film that grows is crowded and rough. Energies are electronic, with no zero-point energy unless they say so. The slab is Zr18Si36, with its lowest 30 atoms held, in a cell of 0.92 nm² by 25 Å, with a dipole correction. Its k-mesh is 2×2 shifted for structures and 3×3 for energies, which are extrapolated from a Gaussian smearing of 0.2 eV. Each energy had a search for lower electronic states. rev-vdW-DF2's also tested for a magnet, and the other methods have spin only where it found one. Wavenumbers are with the slab held still, so by the reduced mass the stretch of a bond to one of its atoms is too low, by up to about half where that atom is much the lighter. Reactants and products are each at their lowest found, and apart, from runs that aren't among those timed here. Atoms count as bonded within 1.22 times the sum of their covalent radii plus 0.1 Å, and hollows of different stacking aren't told apart.", "search": "The learned potential PET-MAD began 18 scans and 40 guesses with the bonds half made, and refined the lowest, which it also tried at 24 other places. Another learned potential climbed from 32 copies of the lowest tops. DFT tried 3 of the lowest paths, and a lower one may exist. Moves between sites and conformers are taken to be faster than the step. One calculator jumped between all these structures, which is the likely cause of any warning on its trajectory's energy.", "known_errors": ["Against 15 barriers of small molecules on Ru, Rh, Ir and NiAl, derived from measurements (three are those of functionals that match molecular beams, one of them RPBE), the mean absolute error was 0.41 eV (46% of the mean size) in rev-vdW-DF2, 0.50 (55%) in r²SCAN+rVV10, 0.35 (39%) in optB88-vdW and 0.16 (18%) in RPBE. On average rev-vdW-DF2 put the 7 from the gas 0.56 eV (77%) too low, the 5 splittings on the surface 0.29 eV (31%) too low and the 3 recombinations 0.28 eV (22%) too high. In rev-vdW-DF2, 29 differences between them of over 0.2 eV (0.87 on average) were 58% off, and 86% had the right sign. So rev-vdW-DF2 missed our pass mark (0.2 eV and 25%, with differences under 50% off and 85% right in sign). RPBE met it. Trends between faces are barely tested. No measured case had a halogen, a precursor or a large ligand, or was on Mo or a silicide.", "A random 162 steps were searched again on PET-MAD alone, about three times as hard and from another seed. In rev-vdW-DF2 its top was over 0.1 eV lower (about 14% of a typical barrier) in 24, and that much higher in 11. Only 10 of the lower ones were converged saddles that lead to the products, and those were at most 0.5 eV lower.", "As a test of the program alone, VASP made r²SCAN+rVV10 single points on the same structures for 1099 steps of smaller fragments without spin. Its barriers differed from our DFT code's by a mean 0.004 eV (0.6% of their mean size), and by at most 0.03."], "outcome": "The top is a saddle that was converged on DFT's forces, with a negative curvature along its mode. DFT relaxations from its two sides gave the structures before and after it. Those could stop at 0.05 eV/Å, so either may be a shelf and no true minimum.", "top_above_the_reactants_eV": {"rev-vdW-DF2": 1.17, "r²SCAN+rVV10": 1.14, "optB88-vdW": 1.18, "RPBE": 1.27, "range": "0.13 eV, 11% of their mean size (0.04 eV without RPBE)"}, "reaction_energy_eV": {"rev-vdW-DF2": 0.22, "r²SCAN+rVV10": 0.09, "optB88-vdW": 0.2, "RPBE": 0.31, "range": "0.22 eV, 107% of their mean size (0.13 eV without RPBE)", "signs": "agree"}, "rates": {"about": "By transition-state theory, at kT/h over the highest in free energy of the top and the two sides, with no tunnelling, diffusion or count of equivalent paths. Where two fragments meet, a constant is per site, and is to be multiplied by both coverages. The adsorbate's atoms vibrate harmonically on a rigid slab, with imaginary modes and those under 50 cm⁻¹ raised to that, which understates the entropy of what is loosely bound.", "°C": [200, 300, 400], "forward": {"rev-vdW-DF2_zero_point_change_to_the_top_eV": -0.15, "rev-vdW-DF2_prefactor_over_the_top_at_300_°C_per_s": "4.5e+12", "log10_rate_constant_per_s": {"rev-vdW-DF2": [1.8, 3.8, 5.1], "r²SCAN+rVV10": [2.1, 3.9, 5.3], "optB88-vdW": [1.6, 3.6, 5.0], "RPBE": [0.8, 2.9, 4.4], "range": [1.3, 1.0, 0.9], "range_without_RPBE": [0.5, 0.3, 0.3]}}, "backward": {"rev-vdW-DF2_zero_point_change_to_the_top_eV": -0.04, "rev-vdW-DF2_prefactor_over_the_top_at_300_°C_per_s": "7.0e+12", "log10_rate_constant_per_s": {"rev-vdW-DF2": [3.1, 4.8, 6.0], "r²SCAN+rVV10": [2.0, 3.9, 5.3], "optB88-vdW": [2.7, 4.5, 5.8], "RPBE": [3.0, 4.8, 6.0], "range": [1.1, 0.9, 0.7], "range_without_RPBE": [1.1, 0.9, 0.7]}}}, "in_rev-vdW-DF2": {"apart": {"CH2N*": "C to 1 Zr; N to 1 Si and 2 Zr", "HCN*": "C to 1 Si and 1 Zr; N to 1 Si and 2 Zr", "H*": "H to 1 Si and 1 Zr"}, "along_the_path": {"before": {"eV_against_the_top_on_the_structures_mesh": -0.77, "parting_C1–H3_Å": 1.11, "bonded": "C to 1 Si; N to 1 Si and 2 Zr"}, "top": {"eV_against_the_top_on_the_structures_mesh": 0.0, "parting_C1–H3_Å": 1.67, "bonded": "C to 1 Si and 1 Zr; H to 1 Zr; N to 1 Si and 2 Zr"}, "after": {"eV_against_the_top_on_the_structures_mesh": -0.31, "parting_C1–H3_Å": 2.62, "bonded": "C to 1 Si and 1 Zr; H to 1 Si and 1 Zr; N to 1 Si and 2 Zr"}}, "at_the_top": {"bonds_to_the_slab_Å": {"C1–Si(s)": [1.9], "C1–Zr(s)": [2.44], "H3–Zr(s)": [1.97], "N4–Si(s)": [1.74], "N4–Zr(s)": [2.25, 2.39]}, "own_bonds_Å": {"C1–H2": 1.1, "C1–N4": 1.4}, "bader_charge_e": -2.26, "bader_charges_e": {"C1": -0.39, "H2": 0.07, "H3": -0.23, "N4": -1.7}, "work_function_eV": {"clean": 4.95, "with_it": 4.53}, "d_band_centre_of_the_bonded_atoms_when_clean_eV": 1.29, "largest_move_of_a_slab_atom_Å": 0.37, "wavenumbers_cm-1": "998i 291 312 423 558 576 696 866 1135 1159 1445 2966", "structure_Å": "C1 0.00 0.00 0.83; H2 -0.34 -0.06 1.88; H3 -0.77 -1.47 0.62; N4 -0.42 1.08 0.05; Zr(s) -0.96 -0.85 -1.24; Si(s) 1.69 -0.56 0.18; Zr(s) 1.04 2.15 -1.28; Si(s) -1.91 1.93 -0.25"}}, "run_times": ["a search for a fragment's poses with the learned potential PET-MAD (58 atoms): 108 s on 16 vCPUs (AMD EPYC).", "a search for a step's saddles with the learned potential PET-MAD (58 atoms): 411 s on 16 vCPUs (AMD EPYC).", "rev-vdW-DF2 search for a saddle and its ends in our DFT code, with the learned potential PET-MAD choosing the steps (58 atoms): 560 s on 16 vCPUs (AMD EPYC).", "rev-vdW-DF2 relaxation of a slab in our DFT code (54 atoms): 18 s on 16 vCPUs (AMD EPYC).", "rev-vdW-DF2 single point on a slab in our DFT code, with a search for lower electronic states, 3 runs (54 to 58 atoms): 11 to 303 s each on 16 vCPUs (AMD EPYC, Intel Xeon).", "r²SCAN+rVV10 single point on a slab in our DFT code, with a search for lower electronic states, 2 runs (54 to 58 atoms): 105 to 144 s each on 16 vCPUs (Intel Xeon).", "optB88-vdW single point on a slab in our DFT code, with a search for lower electronic states, 2 runs (54 to 58 atoms): 50 to 76 s each on 16 vCPUs (Intel Xeon).", "RPBE single point on a slab in our DFT code, with a search for lower electronic states, 2 runs (54 to 58 atoms): 16 to 26 s each on 16 vCPUs (AMD EPYC).", "searches for saddles and their ends with a learned potential, and not DFT (58 atoms): 16 s on one shared H100.", "rev-vdW-DF2 force constants of an adsorbate by finite differences in our DFT code (58 atoms): 330 s on 16 vCPUs (Intel Xeon)."]}